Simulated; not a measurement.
{"series": "Binding of C₅H₇O₂⁻, to give Co(II) with n × acetylacetonate, at a net charge of +2 − n", "what_changes": "the number of ligands, n", "about": "These values are gathered from the members' own records, and the series may have further members that aren't given here. A pair of members is compared in the methods that have both. The methods disagree on it if two put it in opposite orders, each by more than any stated margin, and it's otherwise too close to tell if one is within that margin. Signs are counted likewise. A percentage is null where the mean size is within the margin. Agreement between methods doesn't show that they're right.", "quantities": [{"quantity": "log₁₀ K of binding, with 12 outer waters", "methods_and_checks": ["Single points in def2-TZVPD and SMD water, with any CCSD(T) in a local approximation (DLPNO) and near its basis limit, on B3LYP-D4's structures and vibrations of the lowest forms that a learned potential proposed, at 25 °C. Any CCSD(T) has ωB97M-V's outer waters. All methods share their arrangements, which scatter by about 6 kJ/mol a solute, so small differences between members may be chance. Against 553 binding constants that were measured, or follow from measured constants, ωB97M-V's values with 12 outer waters were 2.5 powers of ten off on average (50% of their mean size), with a mean error of +1.8. The other methods' average misses were: PBE0-D3(BJ) 3.3, r²SCAN-D4 2.9, CCSD(T) 2.5 (on 131). Between like-charged cases that differ only in the ion or the ligand, the 2741 changes were off by 67% of their measured mean size, and 92% of the 1754 of a power of ten or more had the right sign. Within one oxidation state, the 2708 changes were off by 67% of their measured mean size, and 92% of the 1736 of a power of ten or more had the right sign. The check of ωB97M-V, whose marks were 2 powers of ten, 50% and 85%, was missed."], "members": [{"member": "n = 1", "note": "[Co(H₂O)₆]²⁺ + C₅H₇O₂⁻ ⇌ [Co(C₅H₇O₂)(H₂O)₄]⁺ + 2 H₂O.", "ωB97M-V": 7.8, "PBE0-D3(BJ)": 9.5, "r²SCAN-D4": 9.4}, {"member": "n = 2", "note": "[Co(C₅H₇O₂)(H₂O)₄]⁺ + C₅H₇O₂⁻ ⇌ [Co(C₅H₇O₂)₂(H₂O)₂] + 2 H₂O.", "ωB97M-V": 8.6, "PBE0-D3(BJ)": 9.1, "r²SCAN-D4": 9.4}], "agreement": {"margin": 0.5, "all methods": {"on_each_member's_sign": {"agree": 2, "disagree": 0}, "on_each_pair's_order": {"agree": 0, "disagree": 0, "too_close_to_tell": 1}}, "PBE0-D3(BJ) against ωB97M-V": {"on_each_member's_sign": {"agree": 2, "disagree": 0}, "on_each_pair's_order": {"agree": 0, "disagree": 0, "too_close_to_tell": 1}, "mean_difference": 1.1, "mean_absolute_difference_as_percent_of_the_mean_size": 13.4, "mean_absolute_difference_in_changes_between_members_as_percent_of_their_mean_size": 150.0}, "r²SCAN-D4 against ωB97M-V": {"on_each_member's_sign": {"agree": 2, "disagree": 0}, "on_each_pair's_order": {"agree": 0, "disagree": 0, "too_close_to_tell": 1}, "mean_difference": 1.2, "mean_absolute_difference_as_percent_of_the_mean_size": 14.6, "mean_absolute_difference_in_changes_between_members_as_percent_of_their_mean_size": 100.0}}}, {"quantity": "log₁₀ K of binding, with no outer waters", "methods_and_checks": ["Single points in def2-TZVPD and SMD water, with any CCSD(T) in a local approximation (DLPNO) and near its basis limit, on B3LYP-D4's structures and vibrations of the lowest forms that a learned potential proposed, at 25 °C. Each species' form was chosen by ωB97M-V, allowing for outer waters, and so needn't be its lowest without them, or in another method. Against 553 binding constants that were measured, or follow from measured constants, ωB97M-V's values with no outer waters were 9.3 powers of ten off on average (185% of their mean size), with a mean error of +9.3. The other methods' average misses were: PBE0-D3(BJ) 10.0, r²SCAN-D4 10.1, LC-ωPBE-D3(BJ) 10.4, CCSD(T) 9.1 (on 188). Between like-charged cases that differ only in the ion or the ligand, the 2741 changes were off by 121% of their measured mean size, and 93% of the 1754 of a power of ten or more had the right sign. Within one oxidation state, the 2708 changes were off by 120% of their measured mean size, and 93% of the 1736 of a power of ten or more had the right sign. The check of ωB97M-V, whose marks were 2 powers of ten, 50% and 85%, was missed."], "members": [{"member": "n = 1", "note": "[Co(H₂O)₆]²⁺ + C₅H₇O₂⁻ ⇌ [Co(C₅H₇O₂)(H₂O)₄]⁺ + 2 H₂O.", "ωB97M-V": 14.4, "PBE0-D3(BJ)": 14.4, "r²SCAN-D4": 15.3, "LC-ωPBE-D3(BJ)": 15.1}, {"member": "n = 2", "note": "[Co(C₅H₇O₂)(H₂O)₄]⁺ + C₅H₇O₂⁻ ⇌ [Co(C₅H₇O₂)₂(H₂O)₂] + 2 H₂O.", "ωB97M-V": 12.6, "PBE0-D3(BJ)": 12.2, "r²SCAN-D4": 13.1, "LC-ωPBE-D3(BJ)": 13.0}], "agreement": {"margin": 0.5, "all methods": {"on_each_member's_sign": {"agree": 2, "disagree": 0}, "on_each_pair's_order": {"agree": 1, "disagree": 0}}, "PBE0-D3(BJ) against ωB97M-V": {"on_each_member's_sign": {"agree": 2, "disagree": 0}, "on_each_pair's_order": {"agree": 1, "disagree": 0}, "mean_difference": -0.2, "mean_absolute_difference_as_percent_of_the_mean_size": 1.5, "mean_absolute_difference_in_changes_between_members_as_percent_of_their_mean_size": 22.2}, "r²SCAN-D4 against ωB97M-V": {"on_each_member's_sign": {"agree": 2, "disagree": 0}, "on_each_pair's_order": {"agree": 1, "disagree": 0}, "mean_difference": 0.7, "mean_absolute_difference_as_percent_of_the_mean_size": 5.2, "mean_absolute_difference_in_changes_between_members_as_percent_of_their_mean_size": 22.2}, "LC-ωPBE-D3(BJ) against ωB97M-V": {"on_each_member's_sign": {"agree": 2, "disagree": 0}, "on_each_pair's_order": {"agree": 1, "disagree": 0}, "mean_difference": 0.55, "mean_absolute_difference_as_percent_of_the_mean_size": 4.1, "mean_absolute_difference_in_changes_between_members_as_percent_of_their_mean_size": 16.7}}}, {"quantity": "the product's shortest bond from the centre to that ligand, in Å", "methods_and_checks": ["B3LYP-D4 in C-PCM water, with no outer waters. Each species' form was chosen by ωB97M-V, allowing for outer waters, and so needn't be its lowest without them, or in another method."], "members": [{"member": "n = 1", "note": "In [Co(C₅H₇O₂)(H₂O)₄]⁺.", "B3LYP-D4": 2.019}, {"member": "n = 2", "note": "In [Co(C₅H₇O₂)₂(H₂O)₂].", "B3LYP-D4": 2.042}]}]}